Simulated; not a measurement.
{"formula": "C10H8N6O7", "space_group": "P-1", "property": "orbital make-up of the electronic states", "method": {"name": "r²SCAN+rVV10, with Löwdin's projections of the states", "program": "our DFT code", "known_error": "In our tests on 61 crystals, our DFT code and VASP agreed within 0.05 eV on a centre and 1 point on a share nine times in ten, but another choice of orbitals often changes a share by 10 to 60% of itself, and typically moves a centre by 0.1 eV, or by 0.3 for an early metal's d and 0.7 for a metal's p."}, "notes": ["Our DFT code projects the states on free atoms' orbitals, made orthogonal by Löwdin's method, and our own script averages over energy, so counts and shares are approximate.", "A shell's centre is the mean energy of the middle 80% of its filled states, over all its element's atoms, and its marks are the means around their 10% and 90% points. Its count includes its share of the bonds, so a formally empty shell has one too.", "What a shell has below the lowest energy that is counted, as in the 2s bands of N, O and F, is left out, so its count can be short.", "Energies are from the valence-band top, and states are counted down to −12 eV. A shell may have gaps between its marks, so its centre is a mean and needn't be a level. Weight in a distant band can pull a mark far out, and the centre too.", "The shares of the highest filled and the lowest empty state are means over any states that are degenerate with them. Those within 0.3 eV can differ, since a flatter band nearby can outweigh that state.", "The rest of the states lies in shells that aren't named, such as most elements' outer s, or in no orbital, as between the atoms."], "caution": "The crystal's structure or ground state is in some doubt; see the notes after the results.", "values": {"filled_shells": {"C 2p": {"electrons_per_atom": 2.4, "centre_eV": -5.37, "lower_mark_eV": -9.1, "upper_mark_eV": -1.3}, "H 1s": {"electrons_per_atom": 0.6, "centre_eV": -6.66, "lower_mark_eV": -9.6, "upper_mark_eV": -4.1}, "O 2p": {"electrons_per_atom": 4.4, "centre_eV": -3.53, "lower_mark_eV": -8.3, "upper_mark_eV": -1.0}, "N 2p": {"electrons_per_atom": 2.7, "centre_eV": -6.26, "lower_mark_eV": -9.3, "upper_mark_eV": -1.3}}, "shares_within_0.3_eV_of_the_valence_band_top_percent": {"C 2p": 53, "O 2p": 40, "N 2p": 5, "the rest": 1}, "shares_within_0.3_eV_of_the_conduction_band_bottom_percent": {"O 2p": 41, "C 2p": 31, "N 2p": 25, "the rest": 3}, "shares_of_the_highest_filled_state_percent": {"C 2p": 53, "O 2p": 39, "N 2p": 7, "the rest": 1}, "shares_of_the_lowest_empty_state_percent": {"O 2p": 42, "C 2p": 30, "N 2p": 25, "the rest": 4}}, "structure": {"cell": {"a": 5.689, "b": 7.87, "c": 13.555, "alpha": 86.99, "beta": 83.24, "gamma": 86.31}, "sites": [["C", "2i", 0.0476, 0.1029, 0.2943], ["C", "2i", 0.0893, 0.5064, 0.8013], ["C", "2i", 0.1099, 0.6656, 0.3411], ["C", "2i", 0.1101, 0.5805, 0.1721], ["C", "2i", 0.0962, 0.4179, 0.6318], ["C", "2i", 0.136, 0.1157, 0.1934], ["C", "2i", 0.1582, 0.9791, 0.6827], ["C", "2i", 0.1697, 0.0258, 0.853], ["C", "2i", 0.1928, 0.5031, 0.7028], ["C", "2i", 0.2277, 0.6722, 0.2402], ["H", "2i", 0.1361, 0.1565, 0.3505], ["H", "2i", 0.1684, 0.5729, 0.8559], ["H", "2i", 0.1823, 0.4152, 0.5564], ["H", "2i", 0.1932, 0.079, 0.9945], ["H", "2i", 0.2466, 0.9967, 0.6079], ["H", "2i", 0.2979, 0.1796, 0.1699], ["H", "2i", 0.4101, 0.1149, 0.7393], ["H", "2i", 0.4171, 0.1618, 0.9042], ["O", "2i", 0.0746, 0.7697, 0.4975], ["O", "2i", 0.2262, 0.4389, 0.029], ["O", "2i", 0.2762, 0.7101, 0.0265], ["O", "2i", 0.3971, 0.8146, 0.4014], ["O", "2i", 0.4138, 0.7452, 0.2122], ["O", "2i", 0.501, 0.4115, 0.411], ["O", "2i", 0.4843, 0.6682, 0.7405], ["N", "2i", 0.0312, 0.0558, 0.1218], ["N", "2i", 0.201, 0.7548, 0.4179], ["N", "2i", 0.2128, 0.5765, 0.0687], ["N", "2i", 0.2621, 0.0436, 0.7556], ["N", "2i", 0.2763, 0.0885, 0.923], ["N", "2i", 0.4053, 0.5918, 0.6752]], "relaxed_in": "r²SCAN+rVV10", "starting_structure": "a measured one from the Crystallography Open Database"}, "ground_state": {"method": "r²SCAN+rVV10", "program": "our DFT code", "energy_above_hull_meV_per_atom": 488, "magnetic_order": "none"}, "notes_on_the_results": {"notes": ["The remaining notes are on the crystal's structure and ground state.", "Its volume ends 7% smaller than in the measured structure from which it began. The calculation leaves out thermal and zero-point expansion.", "In our tests on crystals of molecules, so narrow a gap in r²SCAN+rVV10 was typically 25 to 40% narrower than HSE06's, which may itself be too narrow."]}, "run_times": {"this_property": ["Our DFT code, r²SCAN+rVV10 single point with density of states (62 atoms, 60 k-points, 350-point k-mesh for the density of states): 4.0 min on 16 vCPUs (Intel Xeon)."]}}